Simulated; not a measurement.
{"formula": "Sr4Ca5Mg2", "space_group": "P2/m", "property": "Bader charges", "method": {"name": "r²SCAN, with Bader's analysis of the density", "program": "our DFT code", "known_error": "In our tests on over 100 crystals, our DFT code's and VASP's mean charges of an element differed by 0.01 e in the median, and by about 0.3 e at most, in perchlorates, where our DFT code's match a calculation with all the electrons."}, "notes": ["Sites are numbered by element in the order of the structure's list, and are given only where an element's atoms differ by 0.05 e or more.", "A Bader charge is not an oxidation state: in a salt it's usually smaller, and in an alloy it also counts how the atoms share the space.", "Our own script averages the atoms' charges, and gives any maximum of the density on a bond between two like atoms of a non-metal or metalloid to those atoms.", "Electrons between the atoms, as in an electride, count as an atom's unless the density has a maximum there."], "values": {"mean_charges_e": {"Sr": 0.98, "Ca": -0.13, "Mg": -1.61}, "charges_of_unlike_sites_e": {"Ca1": -0.98, "Ca2": 0.17, "Ca3": -0.02}, "mean_basin_volumes_Å3": {"Sr": 30.4, "Ca": 50.5, "Mg": 57.3}}, "structure": {"cell": {"a": 9.729, "b": 4.047, "c": 12.441, "beta": 93.42}, "sites": [["Sr", "2m", 0.2614, 0, 0.5539], ["Sr", "2m", 0.337, 0, 0.1306], ["Ca", "1b", 0, 0.5, 0], ["Ca", "2n", 0.0609, 0.5, 0.3113], ["Ca", "2n", 0.3077, 0.5, 0.8358], ["Mg", "2n", 0.4397, 0.5, 0.3659]], "relaxed_in": "r²SCAN", "starting_structure": "a calculated one from the Alexandria database"}, "ground_state": {"method": "r²SCAN", "program": "our DFT code", "energy_above_hull_meV_per_atom": 95, "magnetic_order": "none"}, "run_times": {"this_property": ["Our DFT code, r²SCAN single point with Bader charges (11 atoms, 180 k-points): 15 s on 16 vCPUs (AMD EPYC)."]}}